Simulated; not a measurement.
{"step": "Al(N(CH3)2)2(MeCp)* → Al(N(CH3)2)(MeCp)* + N(CH3)2*", "abbreviations": {"MeCp": "methylcyclopentadienyl, C6H7"}, "face": "Al₃Sc(111)", "about": "Part of a network of reactions for the thermal atomic layer deposition of Al3Sc on itself. The slab was cut from the crystal at rev-vdW-DF2's lattice (a = 4.094 Å), and is 7.3 Å thick, with its lowest 50% of atoms held and Al and Sc outermost. In rev-vdW-DF2 it had the lowest surface energy of 9 endings of 5 low-index faces that aren't polar, each in its smallest cell, at chemical potentials midway between those of the film's equilibria with its two neighbouring solids. In rev-vdW-DF2's tests of this slab with Cl, CO and an adatom, a finer k-mesh than the energies' moved an energy of adsorption by up to 0.03 eV (2.3%), a wider cell (where the site was the same) by 0.04 eV (2.8%), and more held layers by 0.11 eV (7.6%), where the percentages are of those energies' mean size.", "method": "Plane-wave PAW DFT in our DFT code. rev-vdW-DF2 made the structures and vibrations, from starts that learned potentials proposed, and r²SCAN+rVV10, optB88-vdW and RPBE are single points on those structures. optB88-vdW is close kin to rev-vdW-DF2, so their agreement shows little, and RPBE has no dispersion, so it binds large fragments too weakly. A star marks what is adsorbed. Each fragment is alone in its cell on a clean face, where a film that grows is crowded and rough. Energies are electronic, with no zero-point energy unless they say so. The slab is Al84Sc28, with its lowest 56 atoms held, in a cell of 2.03 nm² by 27.5 Å, with a dipole correction. Its k-mesh is 2×2 shifted for structures and 2×2 shifted for energies, which are extrapolated from a Gaussian smearing of 0.2 eV. Each energy had a search for lower electronic states. rev-vdW-DF2's also tested for a magnet, and the other methods have spin only where it found one. Wavenumbers are with the slab held still, so by the reduced mass the stretch of a bond to one of its atoms is too low, by up to about half where that atom is much the lighter. Reactants and products are each at their lowest found, and apart, from runs that aren't among those timed here. Free molecules and solids were relaxed in rev-vdW-DF2 too, in cells and meshes of their own, and each method has one cutoff for them and the slab. Atoms count as bonded within 1.22 times the sum of their covalent radii plus 0.1 Å, and hollows of different stacking aren't told apart.", "search": "The learned potential PET-MAD began 18 scans and 40 guesses with the bonds half made, and refined the lowest, which it also tried at 24 other places. Another learned potential climbed from 32 copies of the lowest tops. DFT tried 4 of the lowest paths, and a lower one may exist. Moves between sites and conformers are taken to be faster than the step. One calculator jumped between all these structures, which is the likely cause of any warning on its trajectory's energy.", "known_errors": ["Against 15 barriers of small molecules on Ru, Rh, Ir and NiAl, derived from measurements (three are those of functionals that match molecular beams, one of them RPBE), the mean absolute error was 0.41 eV (46% of the mean size) in rev-vdW-DF2, 0.50 (55%) in r²SCAN+rVV10, 0.35 (39%) in optB88-vdW and 0.16 (18%) in RPBE. On average rev-vdW-DF2 put the 7 from the gas 0.56 eV (77%) too low, the 5 splittings on the surface 0.29 eV (31%) too low and the 3 recombinations 0.28 eV (22%) too high. In rev-vdW-DF2, 29 differences between them of over 0.2 eV (0.87 on average) were 58% off, and 86% had the right sign. So rev-vdW-DF2 missed our pass mark (0.2 eV and 25%, with differences under 50% off and 85% right in sign). RPBE met it. Trends between faces are barely tested. No measured case had a halogen, a precursor or a large ligand, or was on Mo or a silicide.", "In all 26 whole reactions that were checked against tabulated enthalpies (of metal halides, carbonyls and RuO₄), all four methods put the way from the gaseous precursor to the film too far uphill, by a mean 1.6 to 1.9 eV a molecule (47% to 57% of the mean size). Their spread doesn't show this error, and how it's shared among the steps is unknown.", "A random 162 steps were searched again on PET-MAD alone, about three times as hard and from another seed. In rev-vdW-DF2 its top was over 0.1 eV lower (about 14% of a typical barrier) in 24, and that much higher in 11. Only 10 of the lower ones were converged saddles that lead to the products, and those were at most 0.5 eV lower.", "As a test of the program alone, VASP made r²SCAN+rVV10 single points on the same structures for 1099 steps of smaller fragments without spin. Its barriers differed from our DFT code's by a mean 0.004 eV (0.6% of their mean size), and by at most 0.03."], "outcome": "The top is a saddle that was converged on DFT's forces, with a negative curvature along its mode. DFT relaxations from its two sides gave the structures before and after it. Those could stop at 0.05 eV/Å, so either may be a shelf and no true minimum.", "top_above_the_reactants_eV": {"rev-vdW-DF2": 0.58, "r²SCAN+rVV10": 0.63, "optB88-vdW": 0.63, "RPBE": 0.59, "range": "0.05 eV, 8% of their mean size (0.05 eV without RPBE)"}, "top_above_the_free_molecule_eV": {"rev-vdW-DF2": -1.61, "r²SCAN+rVV10": -1.6, "optB88-vdW": -1.67, "RPBE": 0.49, "range": "2.16 eV, 161% of their mean size (0.07 eV without RPBE)", "signs": "differ, but only by RPBE's"}, "reaction_energy_eV": {"rev-vdW-DF2": -0.17, "r²SCAN+rVV10": -0.23, "optB88-vdW": -0.1, "RPBE": -0.36, "range": "0.26 eV, 121% of their mean size (0.13 eV without RPBE)", "signs": "agree"}, "rates": {"about": "By transition-state theory, at kT/h over the highest in free energy of the top and the two sides, with no tunnelling, diffusion or count of equivalent paths. Where two fragments meet, a constant is per site, and is to be multiplied by both coverages. The adsorbate's atoms vibrate harmonically on a rigid slab, with imaginary modes and those under 50 cm⁻¹ raised to that, which understates the entropy of what is loosely bound.", "°C": [200, 300, 400], "forward": {"rev-vdW-DF2_zero_point_change_to_the_top_eV": -0.06, "rev-vdW-DF2_prefactor_over_the_top_at_300_°C_per_s": "1.9e+13", "log10_rate_constant_per_s": {"rev-vdW-DF2": [7.7, 8.7, 9.4], "r²SCAN+rVV10": [7.2, 8.3, 9.1], "optB88-vdW": [7.2, 8.3, 9.1], "RPBE": [7.6, 8.6, 9.3], "range": [0.5, 0.4, 0.3], "range_without_RPBE": [0.5, 0.4, 0.3]}}, "backward": {"rev-vdW-DF2_zero_point_change_to_the_top_eV": -0.03, "rev-vdW-DF2_prefactor_over_the_top_at_300_°C_per_s": "1.9e+12", "log10_rate_constant_per_s": {"rev-vdW-DF2": [4.5, 5.9, 6.8], "r²SCAN+rVV10": [3.5, 5.0, 6.1], "optB88-vdW": [4.8, 6.1, 7.0], "RPBE": [2.4, 4.1, 5.3], "range": [2.4, 2.0, 1.7], "range_without_RPBE": [1.3, 1.1, 0.9]}}, "from_the_gas": {"about": "Of an ideal gas that is trapped at every collision, and then either leaves or takes this step, on 15 sites a nm².", "collisions_per_site_and_s_at_10_Pa": [5800.0, 5300.0, 4900.0], "log10_chance_per_collision": {"rev-vdW-DF2": [0.0, 0.0, 0.0], "r²SCAN+rVV10": [0.0, 0.0, 0.0], "optB88-vdW": [0.0, 0.0, 0.0], "RPBE": [-13.0, -12.0, -11.2], "range": [13.0, 12.0, 11.2], "range_without_RPBE": [0.0, 0.0, 0.0]}}}, "in_rev-vdW-DF2": {"apart": {"Al(N(CH3)2)2(MeCp)*": "Al to 2 Al and 1 Sc; N to 1 Al; N to 1 Sc", "Al(N(CH3)2)(MeCp)*": "Al to 3 Al and 1 Sc; N to 1 Al", "N(CH3)2*": "N to 1 Al and 1 Sc"}, "along_the_path": {"before": {"eV_against_the_top_on_the_structures_mesh": -0.57, "parting_Al1–N19_Å": 1.97, "bonded": "Al to 2 Al and 1 Sc; C to 1 Sc; N to 1 Al; N to 1 Sc"}, "top": {"eV_against_the_top_on_the_structures_mesh": 0.0, "parting_Al1–N19_Å": 2.77, "bonded": "Al to 2 Al and 1 Sc; C to 1 Sc; N to 1 Al and 1 Sc; N to 1 Sc"}, "after": {"eV_against_the_top_on_the_structures_mesh": -0.57, "parting_Al1–N19_Å": 4.71, "bonded": "Al to 2 Al and 1 Sc; N to 1 Al and 1 Sc; N to 1 Sc"}}, "at_the_top": {"bonds_to_the_slab_Å": {"Al1–Al(s)": [2.57, 2.76], "Al1–Sc(s)": [2.93], "C15–Sc(s)": [2.63], "N19–Al(s)": [2.03], "N19–Sc(s)": [2.65], "N28–Sc(s)": [2.43]}, "own_bonds_Å": {"C2–C6": 1.49, "C6–C7": 1.45, "C7–C9": 1.39, "Al1–C11": 2.07, "C9–C11": 1.46, "C6–C13": 1.38, "C11–C13": 1.47, "C15–N19": 1.45, "N19–C20": 1.47, "Al1–N28": 1.91, "C24–N28": 1.47, "N28–C29": 1.48}, "bader_charge_e": -1.26, "bader_charges_e": {"Al1": 1.2, "C2": 0.03, "C6": -0.02, "C7": -0.15, "C9": -0.08, "C11": -0.54, "C13": -0.11, "C15": 0.26, "N19": -1.36, "C20": 0.29, "C24": 0.31, "N28": -1.4, "C29": 0.3}, "work_function_eV": {"clean": 4.43, "with_it": 3.82}, "d_band_centre_of_the_bonded_atoms_when_clean_eV": 1.96, "largest_move_of_a_slab_atom_Å": 0.28, "wavenumbers_cm-1": "121i 48 55 67 72 82 93 110 121 139 151 155 170 180 195 211 223 240 242 251 268 275 314 332 342 365 384 420 467 543 599 614 636 702 762 781 819 866 884 902 915 960 983 1003 1013 1013 1021 1050 1065 1075 1089 1095 1106 1123 1184 1201 1204 1209 1274 1354 1362 1366 1382 1384 1394 1407 1409 1411 1420 1424 1429 1430 1436 1439 1450 1472 1530 2622 2860 2864 2865 2896 2897 2911 2914 2921 2945 2964 2978 2984 3001 3006 3010 3045 3125 3131", "structure_Å": "Al1 0.00 0.00 2.10; C2 -4.41 -0.47 3.61; H3 -5.27 0.17 3.86; H4 -4.30 -1.23 4.40; H5 -4.68 -1.00 2.68; C6 -3.16 0.34 3.46; C7 -3.07 1.64 2.85; H8 -3.93 2.23 2.50; C9 -1.77 2.11 2.96; H10 -1.44 3.11 2.70; C11 -0.95 1.08 3.58; H12 -0.15 1.35 4.28; C13 -1.91 0.01 3.93; H14 -1.67 -0.88 4.51; C15 1.48 3.17 2.44; H16 0.52 3.47 2.00; H17 2.21 4.02 2.31; H18 1.35 3.10 3.54; N19 1.97 1.93 1.86; C20 3.15 1.53 2.66; H21 2.84 1.27 3.69; H22 3.65 0.66 2.21; H23 3.89 2.35 2.72; C24 2.12 -1.77 3.18; H25 2.03 -1.52 4.26; H26 2.86 -1.11 2.73; H27 2.51 -2.80 3.11; N28 0.82 -1.67 2.49; C29 -0.07 -2.68 3.10; H30 -1.09 -2.61 2.70; H31 0.31 -3.70 2.90; H32 -0.12 -2.55 4.20; Sc(s) 1.01 -1.86 0.07; Al(s) 1.60 1.01 0.09; Al(s) -1.23 0.00 -0.16; Sc(s) 2.13 3.77 -0.03"}}, "notes": ["Whatever has over nine atoms other than H is in a wider cell than the rest. Each energy is taken against its own cell's clean slab.", "No barrier was sought between the gas and its adsorbed state."], "run_times": ["a search for a fragment's poses with the learned potential PET-MAD (144 atoms): 1,345 s on 16 vCPUs (AMD EPYC).", "a search for a step's saddles with the learned potential PET-MAD (144 atoms): 1,748 s on 16 vCPUs (AMD EPYC).", "rev-vdW-DF2 search for a saddle and its ends in our DFT code, with the learned potential PET-MAD choosing the steps, 2 runs (144 atoms): 1,224 to 3,652 s each on 16 vCPUs (Intel Xeon).", "rev-vdW-DF2 relaxation of a slab in our DFT code (112 atoms): 53 s on 16 vCPUs (AMD EPYC).", "rev-vdW-DF2 single point on a slab in our DFT code, with a search for lower electronic states, 3 runs (112 to 144 atoms): 47 to 559 s each on 16 vCPUs (AMD EPYC, Intel Xeon).", "r²SCAN+rVV10 single point on a slab in our DFT code, with a search for lower electronic states, 2 runs (112 to 144 atoms): 132 to 153 s each on 16 vCPUs (AMD EPYC).", "optB88-vdW single point on a slab in our DFT code, with a search for lower electronic states, 2 runs (112 to 144 atoms): 37 to 49 s each on 16 vCPUs (AMD EPYC).", "RPBE single point on a slab in our DFT code, with a search for lower electronic states, 2 runs (112 to 144 atoms): 37 to 46 s each on 16 vCPUs (AMD EPYC).", "searches for saddles and their ends with a learned potential, and not DFT (144 atoms): 33 s on one shared H100.", "rev-vdW-DF2 force constants of an adsorbate by finite differences in our DFT code, 6 runs (144 atoms): 763 to 1,494 s each on 16 vCPUs (AMD EPYC, Intel Xeon)."]}